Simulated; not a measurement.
{"formula": "Ta3Pd3Te14", "space_group": "P2_1/m", "property": "band gap", "method": {"name": "HSE06, without phonons or spin–orbit coupling", "program": "dft", "known_error": "In our tests HSE06 closed several narrow gaps, of up to 0.3 eV, and an optical one of 0.75 eV. A zero can also be false where the real crystal has a lower symmetry."}, "notes": ["The calculation keeps the crystal's symmetry, so it could miss a gap that needs orbitals or charges to order, or atoms to pair."], "structure": {"cell": {"a": 14.416, "b": 3.777, "c": 20.823, "beta": 105.16}, "sites": [["Pd", "2e", 0.0184, 0.25, 0.2737], ["Pd", "2e", 0.3705, 0.25, 0.6337], ["Pd", "2e", 0.7489, 0.25, 0.9792], ["Ta", "2e", 0.0789, 0.25, 0.8465], ["Ta", "2e", 0.446, 0.25, 0.1914], ["Ta", "2e", 0.8016, 0.25, 0.5435], ["Te", "2e", 0.0466, 0.25, 0.413], ["Te", "2e", 0.0598, 0.25, 0.1519], ["Te", "2e", 0.1202, 0.25, 0.7299], ["Te", "2e", 0.1129, 0.25, 0.9907], ["Te", "2e", 0.1838, 0.25, 0.5557], ["Te", "2e", 0.3138, 0.25, 0.4093], ["Te", "2e", 0.3895, 0.25, 0.0468], ["Te", "2e", 0.4435, 0.25, 0.8596], ["Te", "2e", 0.5553, 0.25, 0.7061], ["Te", "2e", 0.6082, 0.25, 0.4537], ["Te", "2e", 0.6435, 0.25, 0.2776], ["Te", "2e", 0.7076, 0.25, 0.8439], ["Te", "2e", 0.7722, 0.25, 0.1115], ["Te", "2e", 0.841, 0.25, 0.6872]], "relaxed_in": "r²SCAN+rVV10", "starting_structure": "a calculated one from the Materials Project"}, "values": {"band_gap_eV": 0.0, "band_gap_with_spin_orbit_eV": null}, "measured": ["Measured: band gap 0 eV (monoclinic layered, PdTe2 chains, metallic, no gap)."], "ground_state": {"method": "r²SCAN+rVV10", "program": "dft", "energy_above_hull_meV_per_atom": 4, "band_gap_eV": 0.0, "band_gap_with_spin_orbit_eV": 0.0, "magnetic_order": "none"}, "notes_on_the_results": {"notes": ["HSE06 with spin–orbit coupling wasn't run, since it would probably need more memory than a run is given here."]}, "run_times": {"this_property": ["HSE06 single point with band energies (40 atoms, 6 k-points, bands at 11 k-points): 2.0 min on 32 vCPUs (AMD EPYC).", "HSE06 single point (40 atoms, 6 k-points): 48 s on 32 vCPUs (AMD EPYC).", "Together these used 89 vCPU-minutes."]}}